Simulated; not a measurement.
{"film": "amorphous In–Zn oxide (In:Zn = 1:2)", "defect": "a proton", "series": "Protons in whole cells of amorphous In–Ga–Zn oxides, from film to film", "method": "Plane-wave PAW DFT in our DFT code, at the one k-point (¼, ¼, ¼) and at the film's own fixed lattice. r²SCAN found the structures, with the middle of a smooth cutoff at 330 eV in the searches and then at 540 eV. HSE06, DD-PBE0 and HISS are single points at those structures, at 510 eV. DD-PBE0 has 1/ε∞ = 0.249 of exact exchange, by the film's calculated ε∞, and HISS is a double range-separated hybrid. An even number of electrons was relaxed without spin, and then tested for a lower magnetic state in r²SCAN, but not in the hybrids. \"HSE06, relaxed\" has each structure converged again in HSE06. The search alone was at the k-point (½, ½, ½). A site is named by the metals about its O in the perfect film. The proton was relaxed from three starts on every O, and from more on the lower ones, with no anneal of the film. The hydride was relaxed in holes throughout the cell, and again about the lowest. A minimum or a hop wasn't kept if its atoms that move over 0.5 Å are 20 or more, and form a chain across the cell, and so join their own images. A glass can relax for good when it's disturbed. So at low or limiting minima the defect was undone and the film relaxed, and any gain of over 0.05 eV was added back there, and at each minimum that is nearer to that film than to the first. That test can miss a gain, so a low site may still owe some of its depth to one. It can also find a gain that a form hadn't taken, which puts that form too high. H⁻ was also searched at a few single sites of the same cell, at (¼, ¼, ¼) and with its hops. The lowest of those forms count too where, after tests for a chain and for a gain, they lie clearly under the others in r²SCAN or in a hybrid's single point. At −1, H was also searched throughout the cell as a hydroxyl beside two electrons that metals trap, mostly by drawing two metals together as the O between them made way. That search was at (¼, ¼, ¼), and passed over any form whose undoing left the glass itself lower. Each such form has its own correction for images. It had no hops, so how fast it arises is unknown. Hops between those minima were then tried in rounds, the likeliest to carry the flow first, by nudged elastic bands or from guessed saddles, and each saddle was converged and relaxed down both sides. It gets the lesser of their gains, and lies no lower than either. A converged elastic band also joins its own ends, at its top, and a low one that failed to was run longer, with twice the images. A band can step over a narrow saddle or a gain, or pass through a minimum or a hop that spans the cell, and so may join its ends too low. The search paired only minima whose O lie within 3.5 Å in the perfect film, and tried at most two hops between two O. But the film can shift two O together, so a last stage also allowed pairs whose O lie further apart, and any hop that was guessed to be low. It tried those that were likely to lower the way across, in up to six rounds. The long-range barrier is the top of the lowest way that was found from a site to its own periodic image, over the cell's lowest site, without the zero-point energy. The diffusivity D is that of one defect in equilibrium on the whole periodic network, as the mean of three axes. The search aims at the lowest way in any direction, so D is often that of one channel, which repeats from cell to cell. Rates are from harmonic transition-state theory with quantum modes and no thermal expansion, times Skodje and Truhlar's tunnelling factor for a parabolic barrier. A prefactor is one saddle's rate divided by exp(−barrier/kT), so it includes the zero-point energy, which the barrier leaves out. Every method's rate has r²SCAN's prefactor, in which any other mode within 15 cm⁻¹ of zero counts as 15. The modes are the whole cell's, at the search's settings. A site's share of the time includes its vibrations' free energy, and a rate from the lowest site counts only for that site's share. Only the sites and saddles that matter most were converged at 540 eV, and have their own hybrids and modes. The rest keep the search's energies, moved as those moved on average, though a hybrid can reorder them by a few tenths of an eV. A linear fit of ours, of the hybrids' energies to interatomic distances, then picked any further minima of charge +1 that a hybrid might put under the lowest, and up to three of those were converged too. One was passed over if it lay in another relaxed film, or if its own or a neighbour's undoing showed a gain in r²SCAN, or by that fit one of over half its depth in a hybrid. No value is the fit's. It also picked saddles to converge, where their assumed heights made a hybrid's way across seem too low or too high. A step's free energy is never taken as lower than that of either end. Where unconverged minima more than halved D in that way, the weightiest were converged too. A missed hop would make D too low, and a missed deeper site too high. A real film also has rarer and deeper sites than one cell, and other defects that trap, so fewer defects should move more slowly there. A formation energy has the Fermi level at the same method's conduction edge, with the atoms at rest, counts O from ½O₂ and H from ½H₂, and has Kumagai and Oba's correction for a charge's images, as the mean over the cell's converged structures at that charge. The level is the Fermi level at which the lowest forms that were found at the two charges tie, wherever they lie in the cell. It's counted from that edge, so one in the gap is negative. D at the edge is for the Fermi level at the conduction edge, if the proton freely becomes the cell's lowest hydride or, where that was searched, its lowest hydroxyl beside two trapped electrons, which are assumed not to move. It counts H's own three modes in each. A hydride can in fact hop, which may raise it by several decades where the (+1/−1) level is in the gap, while a lower form at −1 would lower it. In, Ga and Zn count as bonded to O within 2.65, 2.35 and 2.5 Å, and to H within 2.45, 2.2 and 2.25. A bond to O is broken or made if it passes that by 0.15 Å on both sides.", "film's_making": "The film is modelled by 7 cubic, periodic and stoichiometric cells of 156 atoms, with no surface and no hydrogen of their own. A learned potential cooled each from a melt, at 10 K/ps from 1,900 to 700 K, at no pressure. 1 more of this film's cells was dropped for beginning to crystallise. r²SCAN relaxed the cells to zero pressure, though a cube keeps a shear stress of about 1 GPa, and aged them: it put a vacancy (neutral, and +2) or a proton at each O, or a hydride beside each metal atom, relaxed, undid that and relaxed again, and kept any form that was over 0.04 eV lower with no O–O or metal–metal bond. A wider search can still find lower ones. A sputtered or ALD film isn't made so, and its structure may differ.", "known_errors": "In six cells of different compositions, r²SCAN's search went on with more starts at every O and about 70% more hops, but within its limits on which minima it pairs. That moved the barrier by at most 0.04 eV (3%), and D at 300 °C by at most 0.4 of a decade. An anneal by a learned potential, of 32 ps at up to 900 K, then led to a deeper site in two, by 0.12 and 0.18 eV (9 and 15% of the barrier, and about a decade in D), or in all six, by up to 0.5, if changes that span the cell count. In 14 cells the lowest site and the two weightiest saddles were converged again in a cell eight times as large, in r²SCAN at the lower cutoff and with no new search. The heights of 27 saddles moved by 0.12 eV (root mean square; 9% of the mean barrier), and by up to 0.3, while 1 didn't converge. None of those cells was of lowered density. Some of a site's depth in a hybrid may be a gain of the film's that r²SCAN lacks. The remaining tests were of single hops in such films. At the full cutoff and with opposite finite differences, 12 hops' r²SCAN prefactors moved by 0.08 of a decade (root mean square; 20%), but the harmonic approximation itself wasn't tested. At the same structures, 31 r²SCAN barriers differed in VASP by 0.05 eV (root mean square; 6%). Against the RPA at the same structures, 36 barriers of defects with H were on average 12% lower in r²SCAN, and 7 to 8% in HSE06 and DD-PBE0, while HISS's scattered by 12%. For 24 of bare vacancies, the root mean square difference was 5% in HSE06 and DD-PBE0, 10% in r²SCAN and 14% in HISS.", "lab_check": "For H⁺ in crystalline In₂O₃, HSE06's diffusivity at 450 °C was 6 times the measured one, within our bar of 30 times, but its activation energy was 44% (0.21 eV) too high, which misses our bar of 25%. In amorphous InGaZnO₄, HSE06's diffusivity (a geometric mean of eight cells) was off from four measured ones by a factor of 12 (from the logarithms' root mean square), within the bar of 30, being about 12 times too low at 100 °C and 19 times too high at 400. Its activation energy was 54% (0.44 eV) over the slope through those four, which misses the bar of 25%, and the other methods' were 46 to 68% over. The search was widened after the first comparison, in which HSE06 had a factor of 14 and 61%. The four are from one study, by way of a later paper's figure, of films rich in H whose ratio we took to be 1:1:1, and don't lie on one line: deuterium's slope up to 200 °C is 0.89 eV, and H's from 300 °C is 1.29. In crystalline ZnO, where we set no bar as measured slopes disagree, HSE06's diffusivity at 300 °C was about 85 times two measured ones, which traps may lower. Models of films' anneals and transistors' drift that were built on like calculations have missed their tests against measurements.", "cell": {"name": "cell 5", "atoms": "In24 Zn48 O84", "side_Å": 12.48, "film's_density_g/cm³": 6.17, "defects_per_cm³": "5e+20"}, "search": "384 relaxations and 367 tried hops (7 of them in the last stage) gave 315 minima and 300 saddles that were kept. Of those, 5 sites and 10 tops were converged at 540 eV and kept, which in r²SCAN at 300 °C have 98% of the defect's time and 52% of the resistance. The main ones are given.", "lowest_sites": [{"site": "O 139 (In2Zn)", "hydrogen": [{"nearest_O_Å": 1.003, "next_O_Å": 1.65, "between_those_O_Å": 2.63, "nearest_O's_metals": "Zn at 2.02 Å (4 O), In at 2.15 Å (6 O), In at 2.26 Å (6 O)", "Bader_charge_e": 0.61}], "film's_change": {"furthest_move": "O by 0.41 Å"}, "over_the_lowest_eV": {"r²SCAN": 0.0, "HSE06": 0.03, "DD-PBE0": 0.03, "HISS": 0.18, "HSE06, relaxed": 0.03}, "share_of_the_defect's_time_in_r²SCAN": {"100 °C": "79%", "400 °C": "49%"}}, {"site": "O 106 (InZn3)", "hydrogen": [{"nearest_O_Å": 0.98, "next_O_Å": 1.9, "between_those_O_Å": 2.79, "nearest_O's_metals": "Zn at 2.10 Å (4 O), In at 2.23 Å (5 O), Zn at 2.30 Å (6 O)", "Bader_charge_e": 0.59}], "film's_change": {"furthest_move": "Zn by 1.26 Å", "move_over_0.5_Å": "2 Zn", "bonds_broken": "5 Zn–O", "bonds_made": "4 Zn–O"}, "over_the_lowest_eV": {"r²SCAN": 0.05, "HSE06": 0.0, "DD-PBE0": 0.0, "HISS": 0.0, "HSE06, relaxed": 0.0}, "share_of_the_defect's_time_in_r²SCAN": {"100 °C": "18%", "400 °C": "34%"}}], "lowest_way_across_in_r²SCAN": {"steps": 22, "sites": "O 87 (In2Zn), O 123 (In2Zn2), O 91 (InZn3), O 95 (InZn3), O 125 (InZn4), O 155 (In2Zn2), O 96 (In2Zn2), O 139 (In2Zn), O 134 (InZn3), O 87 (In2Zn)"}, "limiting_steps": [{"step": "the proton turns on its O", "top": "a saddle", "sites": ["In2Zn"], "H_moves_Å": 2.11, "film's_change": {"furthest_move": "O by 0.22 Å"}, "hydrogen": [{"nearest_O_Å": 0.954, "next_O_Å": 2.72, "between_those_O_Å": 3.31, "nearest_O's_metals": "Zn at 1.92 Å (4 O), In at 2.10 Å (5 O)", "Bader_charge_e": 0.52}], "atoms_within_3.5_Å_of_the_moving_H_xyz": "H 0.00 0.00 0.00; O -0.13 0.48 0.81; In -0.45 -1.24 -1.86; Zn 1.16 0.17 2.20; O -1.03 -2.50 -0.31; O 0.21 0.71 -2.64; In -1.83 1.64 1.26; Zn 2.56 -1.02 -0.15; O 1.57 -1.71 -1.73; Zn -1.61 -1.98 1.51; O -2.38 -0.17 -1.83; O 2.07 -1.53 1.67; Zn -1.46 1.56 -2.24; O -2.82 -0.39 1.38; Zn 2.07 1.38 -2.21; O -0.14 3.12 1.44; O 3.31 0.72 -0.60", "imaginary_wavenumber_cm⁻¹": 680, "over_the_lowest_site_eV": {"r²SCAN": 1.34, "HSE06": 1.36, "DD-PBE0": 1.37, "HISS": 1.49, "HSE06, relaxed": 1.36}, "prefactor_from_r²SCAN's_lowest_site_THz": {"100 °C": 150.0, "200 °C": 150.0, "300 °C": 150.0, "400 °C": 160.0}, "share_of_the_network's_resistance_in_r²SCAN": {"100 °C": "58%", "400 °C": "23%"}, "sets_the_barrier_in": ["r²SCAN"]}, {"step": "the proton turns on its O", "top": "a saddle", "sites": ["In3Zn"], "H_moves_Å": 2.53, "film's_change": {"furthest_move": "O by 0.68 Å", "move_over_0.5_Å": "1 O"}, "hydrogen": [{"nearest_O_Å": 0.983, "next_O_Å": 1.95, "between_those_O_Å": 2.84, "nearest_O's_metals": "Zn at 2.01 Å (4 O), In at 2.37 Å (6 O), In at 2.44 Å (5 O)", "Bader_charge_e": 0.55}], "atoms_within_3.5_Å_of_the_moving_H_xyz": "H 0.00 0.00 0.00; O 0.09 -0.47 0.86; O -0.69 0.05 -1.82; Zn 0.29 1.47 1.34; In -0.04 -1.86 -1.06; O 1.79 1.63 -0.10; Zn 0.75 1.75 -1.77; O 1.99 -1.04 -1.45; Zn -2.59 -0.20 -1.36; O -2.22 -2.03 -0.59; In 2.18 -0.72 2.09; O -2.87 1.41 -0.24; O 1.60 1.17 2.72; O -0.57 3.14 1.38; Zn -1.75 3.01 -0.25; Zn 3.37 0.45 -0.81", "imaginary_wavenumber_cm⁻¹": 304, "over_the_lowest_site_eV": {"r²SCAN": 1.35, "HSE06": 1.34, "DD-PBE0": 1.34, "HISS": 1.45, "HSE06, relaxed": 1.33}, "prefactor_from_r²SCAN's_lowest_site_THz": {"100 °C": 58.0, "200 °C": 66.0, "300 °C": 73.0, "400 °C": 78.0}, "share_of_the_network's_resistance_in_r²SCAN": {"100 °C": "13%", "400 °C": "7%"}, "sets_the_barrier_in": ["HSE06", "DD-PBE0", "HSE06, relaxed"]}, {"step": "the proton moves to another O", "top": "a saddle", "sites": ["InZn3", "InZn4"], "H_moves_Å": 0.91, "film's_change": {"furthest_move": "O by 0.44 Å", "bonds_made": "1 Zn–O"}, "hydrogen": [{"nearest_O_Å": 1.201, "next_O_Å": 1.23, "between_those_O_Å": 2.42, "nearest_O's_metals": "Zn at 1.94 Å (4 O), Zn at 2.02 Å (4 O), Zn at 2.27 Å (5 O)", "Bader_charge_e": 0.6}], "atoms_within_3.5_Å_of_the_moving_H_xyz": "H 0.00 0.00 0.00; O -1.05 0.30 -0.49; O 1.01 -0.29 0.64; Zn 0.18 -0.71 -2.10; In 0.60 1.26 1.95; O 1.50 0.74 -1.91; Zn -2.31 -0.05 1.06; In -0.23 -1.94 1.82; Zn 2.70 0.49 -0.25; O -1.01 -0.12 2.60; Zn 0.57 2.43 -1.37; O 0.19 2.82 0.59; Zn -2.30 0.28 -1.98; O -0.75 -2.51 -1.71; O -2.47 -1.98 0.97; O 1.04 -3.21 0.83", "imaginary_wavenumber_cm⁻¹": 756, "over_the_lowest_site_eV": {"r²SCAN": 1.27, "HSE06": 1.28, "DD-PBE0": 1.29, "HISS": 1.44, "HSE06, relaxed": 1.28}, "prefactor_from_r²SCAN's_lowest_site_THz": {"100 °C": 1200.0, "200 °C": 710.0, "300 °C": 490.0, "400 °C": 380.0}, "share_of_the_network's_resistance_in_r²SCAN": {"100 °C": "1%", "400 °C": "2%"}, "sets_the_barrier_in": ["HISS"]}], "long-range_barrier_eV": {"r²SCAN": 1.34, "HSE06": 1.34, "DD-PBE0": 1.34, "HISS": 1.44, "HSE06, relaxed": 1.33}, "its_range_across_methods": {"eV": 0.11, "percent_of_their_mean": 8}, "that_barrier_plus_the_lowest_site's_formation_energy_eV": {"r²SCAN": -0.11, "HSE06": 0.02, "DD-PBE0": 0.31, "HISS": 0.3, "HSE06, relaxed": 0.04}, "level_(+1/−1)_between_the_lowest_forms,_with_H⁻_alone_at_−1,_from_the_conduction_edge_eV": {"r²SCAN": 1.3, "HSE06": 1.18, "DD-PBE0": 0.88, "HISS": 0.88, "HSE06, relaxed": 1.14}, "that_level_with_the_lower_of_H⁻_and_a_hydroxyl_beside_two_trapped_electrons_eV": {"r²SCAN": 0.96, "HSE06": 0.79, "DD-PBE0": 0.5, "HISS": 0.47, "HSE06, relaxed": 0.74}, "methods_agree_on_that_one's_sign": true, "note_on_it": "In r²SCAN and HSE06 it rests on a shallow trap, whose electrons the band may take in a larger cell.", "diffusivity": {"100 °C": {"log10_of_D_in_cm²/s": {"r²SCAN": -18.1, "HSE06": -18.3, "DD-PBE0": -18.3, "HISS": -19.6, "HSE06, relaxed": -18.2}, "range_in_decades": 1.4, "log10_of_D_at_the_edge": "the same", "proton's_over_deuteron's_in_r²SCAN": 1.6}, "200 °C": {"log10_of_D_in_cm²/s": {"r²SCAN": -14.4, "HSE06": -14.5, "DD-PBE0": -14.6, "HISS": -15.5, "HSE06, relaxed": -14.5}, "range_in_decades": 1.2, "log10_of_D_at_the_edge": "the same", "proton's_over_deuteron's_in_r²SCAN": 1.5}, "300 °C": {"log10_of_D_in_cm²/s": {"r²SCAN": -11.9, "HSE06": -12.1, "DD-PBE0": -12.1, "HISS": -12.9, "HSE06, relaxed": -12.0}, "range_in_decades": 1.0, "log10_of_D_at_the_edge": "the same", "proton's_over_deuteron's_in_r²SCAN": 1.4}, "400 °C": {"log10_of_D_in_cm²/s": {"r²SCAN": -10.2, "HSE06": -10.4, "DD-PBE0": -10.4, "HISS": -11.1, "HSE06, relaxed": -10.3}, "range_in_decades": 0.9, "log10_of_D_at_the_edge": "the same", "proton's_over_deuteron's_in_r²SCAN": 1.4}}, "Arrhenius_fit_of_D": {"activation_energy_eV": {"r²SCAN": 1.32, "HSE06": 1.32, "DD-PBE0": 1.32, "HISS": 1.41, "HSE06, relaxed": 1.31}, "log10_of_D0_in_cm²/s": {"r²SCAN": -0.4, "HSE06": -0.5, "DD-PBE0": -0.5, "HISS": -0.6, "HSE06, relaxed": -0.5}}, "notes": ["The defect was undone at 62 minima of charge +1, and the film gained under 0.05 eV at each."], "run_times": ["rough r²SCAN relaxations of a search, in our DFT code, 67 runs (156 atoms): 42 to 196 s each on 4 vCPUs (AMD EPYC, Intel Xeon).", "rough r²SCAN searches for saddles, from guesses or nudged elastic bands, with their descents, in our DFT code, 120 runs (157 atoms): 572 to 3,413 s each on 4 vCPUs (AMD EPYC).", "rough r²SCAN searches for saddles, from guesses or nudged elastic bands, with their descents, in our DFT code, 7 runs (157 atoms): 161 to 415 s each on 8 vCPUs (AMD EPYC, Intel Xeon).", "rough r²SCAN relaxations of a search, in our DFT code (156 atoms): 47 s on 8 vCPUs (AMD EPYC).", "r²SCAN relaxation and single point, in our DFT code, 5 runs (157 atoms): 12 to 13 s each on one H200.", "single points in HSE06, DD-PBE0, HISS, with the search for lower states, in our DFT code, 15 runs (157 atoms): 33 to 72 s each on one H200.", "HSE06 relaxation and single point, in our DFT code, 5 runs (157 atoms): 18 to 23 s each on one H200.", "the whole cell's rough r²SCAN force constants, by finite differences, in our DFT code, 15 runs (157 atoms): 99 to 181 s each on one H200.", "r²SCAN saddle search and single point, in our DFT code, 10 runs (157 atoms): 12 to 24 s each on one H200.", "HSE06 saddle search and single point, in our DFT code, 10 runs (157 atoms): 21 to 35 s each on one H200.", "the molecule H₂ in each method, in our DFT code (2 atoms): 80 s on one H200."]}